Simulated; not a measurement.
{"formula": "TaCo4Ir", "space_group": "F-43m", "property": "plasma frequency and Fermi velocity", "method": {"name": "r²SCAN", "program": "The DFT code and BoltzTraP2 26.3.1", "known_error": "In our tests on 28 metals, its plasma frequencies missed the measured ones by 13% in the median and were mostly too high, most of all in the magnets Fe and FeSn, at 1.7 and 2.6 times the measured."}, "notes": ["BoltzTraP2 interpolated the bands from 256 irreducible k-points. The sums over the Fermi surface are at 300 K, without spin–orbit coupling. The plasma frequency is Drude's, unscreened. All electrons are taken to have one mean free path λ, which isn't calculated. Correlations that make electrons heavier are left out.", "These are the figures of the magnetic order that is given, and can change much with that order.", "The remaining notes are on the crystal's structure and ground state.", "r²SCAN puts the magnetic metals Cr, Fe and Co too low in energy beside many of their compounds, so one that has been made can seem unstable, most of all where that element is among its competing phases.", "r²SCAN can give a metal moments that are too large, or that the real one lacks, and can choose the wrong order."], "structure": {"cell": {"a": 6.662}, "sites": [["Ta", "4a", 0, 0, 0], ["Co", "16e", 0.6248, 0.6248, 0.6248], ["Ir", "4c", 0.25, 0.25, 0.25]], "relaxed_in": "r²SCAN", "starting_structure": "a calculated one from the Alexandria database"}, "values": {"plasma_frequency_eV": 3.16, "rms_fermi_velocity_1e5_m_per_s": 2.27, "resistivity_times_mean_free_path_1e-16_ohm_m2": 14.1, "spin_polarisation_of_current_percent": 48}, "ground_state": {"method": "r²SCAN", "program": "dft", "energy_above_hull_meV_per_atom": 16, "magnetic_order": "ferromagnetic"}, "notes_on_the_results": {"notes": ["The mean plasma frequency is 2.72 eV for the majority spin and 1.61 eV for the minority spin, which add in squares. In these sums the two spins have 0.19 and 0.73 states per eV and atom, with root-mean-square velocities of 4.32 and 1.30 × 10⁵ m/s. With one relaxation time, the current's spin polarisation is 48%, in favour of the majority spin."]}, "run_times": {"this_property": ["r²SCAN single point with band energies, 2 runs (6 atoms, 11×11×11 k-mesh, spin-polarised): 28 s (bands at 45 k-points) and 36 s (bands at 104 k-points) on 4 vCPUs (Intel Xeon).", "r²SCAN single point with band energies, 3 runs (6 atoms, 11×11×11 k-mesh, spin-polarised): from 16 s to 18 s (both of those: bands at 320 k-points) on 16 vCPUs (AMD EPYC), summing to 51 s.", "BoltzTraP2, band interpolation and Boltzmann transport, 3 runs (6 atoms, 11 bands): from 9 s (256 irreducible k-points) to 10 s (104 irreducible k-points) on 4 vCPUs (AMD EPYC), summing to 29 s.", "Together these used 20 vCPU-minutes."]}}